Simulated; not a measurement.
{"formula": "NaInTe2", "space_group": "I4/mcm", "property": "an insulator's quasiparticle gap, as photoemission measures it", "method": {"name": "G₀W₀, starting from the crystal as relaxed in r²SCAN+rVV10", "program": "dft", "settings": {"start": "r²SCAN"}, "as_run": ["G₀W₀ from r²SCAN, by the DFT code, on the structure that r²SCAN+rVV10 relaxed in the DFT code, with the screening's full dependence on frequency and without spin–orbit coupling or phonons."], "by_quantity": ["band gap, least direct gap: G₀W₀ from r²SCAN"], "in_general": "One step of many-body perturbation theory corrects a starting functional's band edges for screened exchange and correlation. Excitons, phonons and spin–orbit coupling, which usually lower absorption edges, are left out. Started from r²SCAN it averaged 0.1 eV above 24 simple solids' measured gaps, and started from HSE06 0.3, scattering by 0.2. From r²SCAN, shallow filled d levels left gaps too narrow, by 1.4 eV in CuCl and 0.5 in ZnO, probably partly because our basis is incomplete. The DFT code calculates the quasiparticle levels. Our own scripts extrapolate them in plane waves and k-points, interpolate the corrections onto the crystal's denser bands, and for heavy atoms may estimate spin–orbit coupling from its effect in r²SCAN."}, "notes": ["G₀W₀ from r²SCAN, by the DFT code, on the structure that r²SCAN+rVV10 relaxed in the DFT code, with the screening's full dependence on frequency and without spin–orbit coupling or phonons."], "caution": "Some of these results are doubtful; see the notes after them.", "values": {"band_gap_by_G₀W₀_from_r²SCAN_in_eV": 1.68, "least_direct_gap_by_G₀W₀_from_r²SCAN_in_eV": 1.88, "excess_of_the_least_direct_gap_over_the_band_gap_by_G₀W₀_from_r²SCAN_in_eV": 0.2}, "structure": {"cell": {"a": 8.279, "c": 7.198}, "sites": [["Na", "4a", 0, 0, 0.25], ["In", "4b", 0, 0.5, 0.25], ["Te", "8h", 0.1855, 0.6855, 0]], "relaxed_in": "r²SCAN+rVV10", "starting_structure": "a measured one from the Crystallography Open Database"}, "notes_on_the_results": {"notes": ["Band gap by G₀W₀: 1.68 eV, indirect, from a point near k = (0.21, 0.21, 0) to the zone-boundary point k = (1, 0, 0). The least direct gap is 1.88 eV, at the zone-boundary point k = (1, 0, 0). Here k is in the reciprocal axes of the conventional cell.", "In r²SCAN without rVV10, G₀W₀'s two edge states lie 0.98 eV apart. With bare exact exchange in place of r²SCAN's exchange and correlation they would lie 6.0 eV apart, so screening takes back 4.4 eV. The quasiparticles' weights Z are 0.77 at the top and 0.79 at the bottom.", "Convergence: 64 k-points, with the screening and the empty bands cut off at 100 eV, give an unconverged 1.62 eV. Extrapolating the mesh, from 32 and 64 points, changes that by +0.01 eV. Extrapolating the basis, by runs with harder PAW files and cutoffs of up to 260 eV on a coarser mesh, and by a remainder that is fitted to higher cutoffs in small cells, changes it by +0.06 eV. An edge lies between the mesh's points, where the correction is interpolated. The numerical error is about ±0.06 eV, mostly from the basis.", "Spin–orbit coupling narrows r²SCAN's gap by 0.07 eV, and with its effect on each edge G₀W₀ would give about 1.61 eV."], "on_the_method": {"caveats": ["An edge lies between the mesh's points, where the correction is interpolated. The numerical error is about ±0.06 eV, mostly from the basis."], "uncertainty_of_the_calculation": {"band gap": "0.06 eV"}}}, "run_times": {"this_calculation": ["G₀W₀@r²SCAN quasiparticle energies with their ground state, 4 runs (8 atoms): from 11 s (4 k-points, 614 bands, 100 eV screening cutoff) to 34 s (4 k-points, 1,249 bands, 165 eV screening cutoff) on 4 vCPUs (AMD EPYC), summing to 93 s.", "G₀W₀@r²SCAN quasiparticle energies with their ground state, 2 runs (8 atoms): 27 s (4×4×4 k-mesh, 614 bands, 100 eV screening cutoff) and 28 s (4 k-points, 2,410 bands, 260 eV screening cutoff) on 16 vCPUs.", "r²SCAN single point, 2 runs (8 atoms): 9 s (45 k-points) and 10 s (192 k-points) on 4 vCPUs.", "r²SCAN single point with band energies, 3 runs (8 atoms, 5×5×5 k-mesh): from 6 s (bands at 1 k-point) to 16 s (bands at 59 k-points) on 4 vCPUs, summing to 30 s.", "r²SCAN+SOC single point with band energies (8 atoms, 4×4×4 k-mesh, with a search for the band edges over many further k-points): 6 s on 16 vCPUs (AMD EPYC).", "r²SCAN+rVV10 single point with band energies (8 atoms, 5×5×5 k-mesh, bands at 2 k-points): 5 s on 4 vCPUs (AMD EPYC).", "Together these used 26 vCPU-minutes."]}}